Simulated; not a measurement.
{"formula": "C10H10FN2O2V", "space_group": "C2/c", "property": "refractive index and optical absorption", "method": {"name": "r²SCAN+rVV10 by independent particles, moved to HSE06's gap, without excitons, local fields, phonons or spin–orbit coupling", "program": "dft", "known_error": "In our tests on three crystals of molecules or rare-gas atoms the refractive index was 6 to 9% too high, partly because their relaxed cells are denser than the measured ones."}, "notes": ["The onsets rest on HSE06's gap, which is too narrow in such crystals, and leave out excitons, which lower a real edge and so take back much of that error, or reverse it. In our two tests, that gap lay 0.3 and 0.4 eV above the measured edge of absorption.", "The remaining notes are on the crystal's structure and ground state.", "In a crystal of molecules, the gap in r²SCAN+rVV10 was typically 35 to 45% narrower than by G₀W₀ in our tests."], "values": {"refractive_index_at_long_wavelengths": 1.79, "electronic_permittivity": 3.21, "refractive_index_at_589_nm": 1.83, "refractive_index_at_589_nm_by_polarisation": {"at 18° from c": 1.74, "along b": 1.87, "at 10° from a": 1.88}, "birefringence_at_long_wavelengths": 0.132, "birefringence_at_589_nm": 0.145, "abbe_number": 28, "onset_of_direct_absorption_at_1_per_μm_eV": 4.91, "onset_above_band_gap_eV": 0.04, "onset_of_direct_absorption_at_10_per_μm_eV": 5.46, "direct_absorption_at_589_nm_per_μm": 0, "efficiency_of_an_ideal_solar_cell_0.5_μm_thick_by_direct_absorption_percent": 0.0}, "structure": {"cell": {"a": 11.916, "b": 10.805, "c": 7.842, "beta": 98.01}, "sites": [["N", "8f", 0.1674, 0.1207, 0.1853], ["H", "8f", 0.0329, 0.3963, 0.9451], ["H", "8f", 0.094, 0.2111, 0.7917], ["H", "8f", 0.137, 0.0525, 0.5778], ["H", "8f", 0.1697, 0.427, 0.507], ["H", "8f", 0.2108, 0.292, 0.2881], ["V", "4e", 0, 0.1438, 0.25], ["C", "8f", 0.1166, 0.3932, 0.9065], ["C", "8f", 0.1501, 0.2893, 0.8221], ["C", "8f", 0.193, 0.4897, 0.9434], ["C", "8f", 0.1995, 0.0205, 0.1037], ["C", "8f", 0.2415, 0.2139, 0.2218], ["O", "8f", 0.0454, 0.2279, 0.4165], ["F", "4e", 0, 0.9741, 0.25]], "relaxed_in": "r²SCAN+rVV10", "starting_structure": "a measured one from the Crystallography Open Database"}, "ground_state": {"method": "r²SCAN+rVV10", "program": "dft", "energy_above_hull_meV_per_atom": 210, "magnetic_order": "none"}, "notes_on_the_results": {"notes": ["Every transition is moved up by 1.24 eV, which makes the least direct gap 4.90 eV, as in HSE06. The band gap in HSE06 is 4.87 eV, and without phonons nothing is absorbed between the two.", "The transition across r²SCAN+rVV10's least direct gap, at Γ, is forbidden or nearly so: its Kane energy 2|p|²/m is under 0.01 eV. The first transition at that point whose mean Kane energy is 1 eV or more lies 1.16 eV higher.", "Some polarisation reaches 1 per μm at 4.90 eV, and at 5.26 eV all of them do, a spread of 0.35 eV. The first polarisation lies at 19° from a and the last nearly perpendicular to the ab plane, 79° apart. In between, the strongest absorption falls back to 1.8 per μm, at 5.01 eV.", "Up to 12 eV, the mean ε₂, smoothed by 0.1 eV, has 6 peaks, of which the lowest in energy and the most prominent are 7.0 at 6.8 eV, 5.7 at 7.4 eV, 2.0 at 8.8 eV and 2.3 at 9.6 eV.", "The remaining notes are on the crystal's structure and ground state.", "Its volume ends 5% smaller than in the measured structure from which it began. The calculation leaves out thermal and zero-point expansion."]}, "run_times": {"this_property": ["HSE06 single point with band energies (52 atoms, 12 k-points, bands at 5 k-points): 34 s on 16 vCPUs (AMD EPYC).", "r²SCAN+rVV10 single point with independent-particle optics (52 atoms, 36 k-points, 225 bands, k·p interpolation between the k-points): 33 s on 16 vCPUs (AMD EPYC).", "r²SCAN+rVV10 single point with independent-particle optics (52 atoms, 36 k-points, 1 k-point for the optics, 88 empty bands): 20 s on 16 vCPUs (AMD EPYC).", "Together these used 23 vCPU-minutes."]}}